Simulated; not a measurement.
{"formula": "NiIrPt2", "space_group": "R3m", "property": "plasma frequency and Fermi velocity", "method": {"name": "r²SCAN", "program": "The DFT code and BoltzTraP2 26.3.1", "known_error": "In our tests on 28 metals, its plasma frequencies missed the measured ones by 13% in the median and were mostly too high, most of all in the magnets Fe and FeSn, at 1.7 and 2.6 times the measured."}, "notes": ["BoltzTraP2 interpolated the bands from 169 irreducible k-points. The sums over the Fermi surface are at 300 K, without spin–orbit coupling. The plasma frequency is Drude's, unscreened. All electrons are taken to have one mean free path λ, which isn't calculated. Correlations that make electrons heavier are left out.", "These are the figures of the magnetic order that is given, and can change much with that order.", "The remaining notes are on the crystal's structure and ground state.", "r²SCAN can give a metal moments that are too large, or that the real one lacks, and can choose the wrong order."], "structure": {"cell": {"a": 2.721, "c": 26.308}, "sites": [["Ni", "3a", 0, 0, 0], ["Ir", "3a", 0, 0, 0.2576], ["Pt", "3a", 0, 0, 0.5035], ["Pt", "3a", 0, 0, 0.7457]], "relaxed_in": "r²SCAN", "starting_structure": "a calculated one from the Alexandria database"}, "values": {"plasma_frequency_eV": 5.84, "rms_fermi_velocity_1e5_m_per_s": 4.41, "resistivity_times_mean_free_path_1e-16_ohm_m2": 7.02, "lowest_plasma_frequency_eV": 3.07, "highest_plasma_frequency_eV": 6.81, "resistivity_times_mean_free_path_along_best_axis_1e-16_ohm_m2": 5.28, "resistivity_times_mean_free_path_along_worst_axis_1e-16_ohm_m2": 20.6}, "ground_state": {"method": "r²SCAN", "program": "dft", "energy_above_hull_meV_per_atom": 83, "magnetic_order": "antiferromagnetic"}, "notes_on_the_results": {"notes": ["The plasma frequency is 6.81 eV in the ab plane and 3.07 along c, with a root mean square of 5.84. On their own k-mesh, these sums have 0.94 states per eV and atom at the Fermi level.", "The resistivity times λ is 5.28 × 10⁻¹⁶ Ω m² in the ab plane and 20.6 along c, with a harmonic mean of 7.02."]}, "run_times": {"this_property": ["r²SCAN single point with band energies, 3 runs (8 atoms, 1,728 k-points, spin-polarised): from 25 s (bands at 80 k-points) to 58 s (bands at 320 k-points) on 16 vCPUs (AMD EPYC), summing to 1.9 min.", "BoltzTraP2, band interpolation and Boltzmann transport, 2 runs (8 atoms, 34 bands): 14 s (80 irreducible k-points) and 18 s (169 irreducible k-points) on 4 vCPUs (AMD EPYC).", "Together these used 32 vCPU-minutes."]}}